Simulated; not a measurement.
{"formula": "HfTi5", "space_group": "Immm", "property": "magnetic moments under pressure", "method": {"name": "r²SCAN, from cells of slightly less and more volume with the shape and atoms relaxed, at 0 K", "program": "dft", "known_error": "In our tests of r²SCAN on three strongly magnetic metals, the net moment's fall with pressure was within 12% of the measured one in two of them, but three times too small in YFe₂, and in 29 crystals whose d ln m/d ln V was 1 or more, another meta-GGA found no magnetic order in half, and typically differed by a factor of two in the rest."}, "notes": ["The values leave out spin–orbit coupling."], "caution": "The crystal's structure or ground state is in some doubt; see the notes after the results.", "values": {"log_moment_slope_with_log_volume": 3.91, "hydrostatic_bulk_modulus_GPa": 104}, "structure": {"cell": {"a": 4.677, "b": 5.753, "c": 8.118}, "sites": [["Hf", "2a", 0, 0, 0], ["Ti", "2d", 0.5, 0, 0.5], ["Ti", "8l", 0, 0.2482, 0.3333]], "relaxed_in": "r²SCAN", "starting_structure": "a calculated one from the Alexandria database"}, "ground_state": {"method": "r²SCAN", "program": "dft", "energy_above_hull_meV_per_atom": 6, "magnetic_order": "antiferromagnetic"}, "notes_on_the_results": {"notes": ["With 2% less and more volume (steps of 0.02 in ln V), and the shape and atoms relaxed, in the same magnetic order, the pressure changes by +2.13 and −2.01 GPa, which is a bulk modulus of 104 GPa. Each 1% of volume changes a by 0.38%, b by 0.25% and c by 0.37%.", "The integral of the spin density's size, which is 0.64 μB per atom, changes by −8.27% when squeezed and by +7.37% when stretched, so d ln m/d ln V is 3.91.", "The remaining notes are on the crystal's structure and ground state.", "Only some starts reach its moments, and DFT often gives such a metal moments that the real one lacks, so this one's may not be real."]}, "run_times": {"this_property": ["r²SCAN relaxation in a fixed cell, 6 runs (6 atoms, 864 k-points, spin-polarised): from 20 s to 29 s (both of those: 3 steps) on 16 vCPUs, summing to 2.4 min."]}}